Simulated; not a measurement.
{"molecule": "AuMe3(PMe3)", "what": "How trimethyl(trimethylphosphine)gold ionises, takes up an electron and breaks into ions, in the gas", "formula": "C6H18AuP", "ligands": {"Me": "methyl", "PMe3": "trimethylphosphine"}, "about": "Each species is calculated as one molecule in vacuum, in its lowest form found. Molecules are chosen to fill series, and some have never been made.", "series": ["The ions of MMe3(PMe3), in the gas", "The ions of AuMeₙ(PMe3), in the gas", "Ions by the loss of Me from MMe3(PMe3), in the gas", "Ions by the loss of Me from AuMeₙ(PMe3), in the gas", "Ions by the loss of PMe3 from MMe3(PMe3), in the gas", "Ions by the loss of PMe3 from AuMeₙ(PMe3), in the gas"], "method": {"program": "PySCF 2.15.1, with density fitting. Our own code converges most of its orbitals, by direct minimisation, moves the atoms, and does some of its sums in a faster order.", "structures": "Relaxed in ωB97X-D3(BJ) and def2-TZVP (def2-SVP on C and H past 12 atoms), with core potentials beyond Kr, and with diffuse s and p functions for an anion. Differences of its forces gave the harmonic vibrations. Hirshfeld's charges and spins rest on spherical, spin-restricted Hartree–Fock atoms in their ground configurations, with fractional fillings.", "search": "A neutral's shapes, conformers and spins were searched with the learned potential OrbMol-v2, and then with DFT. Each ion was relaxed in its likely spins, first in def2-SVP, from the neutral's structure, from forms that the potential proposed and, with up to 8 atoms, from stretched and bent ones. It's the lowest form that any start reached, even if its bonds changed. Other isomers weren't searched for, and may lie lower.", "energies": "Differences of single points on those structures, with all electrons and scalar relativity (X2C), in x2c-TZVPPall with diffuse s, p and d functions (on H, x2c-TZVPall with a diffuse s). Each electronic state is the lowest found in ωB97X-D3(BJ), and the other methods start from it. Open shells are unrestricted, and so is a singlet where that was found to lower it. The main method is ωB97M-V, whose VV10 term is added after convergence, and B2GP-PLYP is a double hybrid. Each species has the spin that is lowest in ωB97M-V, unless all three other functionals put another lower. PBE0, and r²SCAN more so, tend to spread a hole or an extra electron too widely, which makes such ions too stable. An anion counts only if it holds its electron, in ωB97M-V and at its own structure, since the energy of one that doesn't depends on the basis.", "CCSD(T)": "On BHandHLYP's determinant of the same state, in x2c-QZVPPall with diffuse s to f functions (on H, x2c-TZVPPall with diffuse s and p). The empty orbitals are cut to the natural ones with fillings over about 10⁻⁴, and MP2 adds the rest. The valence is correlated, with the outer core of groups 1 to 12 and the filled d shell of groups 13 and 14. It isn't extrapolated to a complete basis.", "shared_terms": "Every method's value includes the same spin–orbit shift, from two-component X2C with Boettger's screening, in a split-valence basis, with 30% exact and 70% non-collinear Slater exchange, whose spin part is scaled where a transition metal's spin would otherwise change. In tests that scaling itself lowered a state by up to 0.14 eV (2% of an ionisation energy), and which states had it isn't recorded. The shift can also miss much of a degenerate level's lowering, which matters most in small radicals of heavy metals. Adiabatic values and thresholds are for 0 K, with the same unscaled zero-point energies. Vertical ones have none. An affinity is positive where the anion lies below the neutral.", "neutrals_whose_search_was_refined_in_PBE0-D3(BJ)_in_dft": ["AuMe3(PMe3)", "AuMe2(PMe3)", "CH3", "AuMe3", "PMe3"]}, "checks_against_measurements": ["On 24 measured vertical ionisation energies of transition metals' compounds (d⁰ and d¹⁰ halides and oxides, metallocenes and two carbonyls), ωB97M-V is off by a mean of 0.22 eV (2.3%), which passes the limit of 5% that was set beforehand, as do its trends. It had no case like this one, so this counts as unchecked.", "On 23 measured adiabatic ionisation energies of transition metals' compounds (small oxides, carbonyls, Cp compounds and three monofluorides), ωB97M-V is off by a mean of 0.22 eV (2.9%), which passes the limit of 5% that was set beforehand, as do its trends. It had no case like this one, so this counts as unchecked.", "On 36 measured adiabatic electron affinities of transition metals' compounds (mostly oxides and carbonyls, with only two halides), ωB97M-V is off by a mean of 0.20 eV (9.8%), which passes the limit of 12% that was set beforehand, as do its trends. It had no case like this one, so this counts as unchecked.", "On 14 measured vertical detachment energies (two thirds of them of metal halides' closed-shell anions), ωB97M-V is off by a mean of 0.13 eV (2.7%), but that is too few to judge. It gave no value for 1 more. Its mean signed error is -2.0%, and its largest is 0.22 eV. Its differences between related molecules are 17% off, and 5 of the 5 that are clearly not zero have the right sign. The other methods' mean errors are PBE0-D3(BJ) 11.1% on 14, r²SCAN-D4 15.0% on 14, B2GP-PLYP-D3(BJ) 5.4% on 14, CCSD(T) 1.2% on 14.", "On 16 measured thresholds of dissociative ionisation (of halomethanes, three hydrides and three carbonyls), ωB97M-V is off by a mean of 0.25 eV (2.1%), which passes the limit of 3% that was set beforehand, as do its trends. It had no case like this one, so this counts as unchecked.", "Vertical affinities and the other thresholds have no check of their own."], "check_of_the_search": "120 of these molecules, of up to 25 atoms, were drawn at random and calculated again from other starts, with twice the search. Of 63 main-group ones, 59 kept their ionisation energies and adiabatic affinity within 0.05 eV (about 0.5% of an ionisation energy), and in 1 a value changed by over 0.2 eV or only one search found the ion. Of 57 with a transition metal, 54 kept their ionisation energies and adiabatic affinity within 0.05 eV (about 0.5% of an ionisation energy), and in none a value changed by over 0.2 eV or only one search found the ion.", "check_in_a_second_code": "Psi4 1.11 repeated ωB97M-V's single points for 56 small molecules drawn at random, from its own first guess and with no search for the electronic state. Of 99 adiabatic ionisation energies and affinities, 88 agree within 0.02 eV (about 0.2% of an ionisation energy, or 1% of an affinity), and 9 differ by over 0.1 eV. In 8 of those Psi4's total energies are the higher, as they would be if it stopped in a higher state. The median difference is 0.3 meV. ", "ionisation": {"vertical_ionisation_energy": {"eV": {"ωB97M-V": 8.05, "PBE0-D3(BJ)": 7.82, "r²SCAN-D4": 7.72, "B2GP-PLYP-D3(BJ)": 7.92, "CCSD(T)": 8.0}, "agreement": "They agree on its sign, and span 0.33 eV (4% of ωB97M-V's).", "of_which_eV": {"spin–orbit": -0.02}}, "adiabatic_ionisation_energy": {"eV": {"ωB97M-V": 7.52, "PBE0-D3(BJ)": 7.32, "r²SCAN-D4": 7.2, "B2GP-PLYP-D3(BJ)": 7.43, "CCSD(T)": 7.53}, "agreement": "They agree on its sign, and span 0.33 eV (4% of ωB97M-V's).", "of_which_eV": {"zero-point": -0.04, "spin–orbit": 0.0}}, "the_ion's_relaxation_from_the_neutral's_structure_in_ωB97M-V_eV": -0.51, "the_orbital_that_is_emptied_in_ωB97M-V": {"percent_on": {"C 2p": 85, "C 2s": 7, "beyond the free atoms' filled and partly filled shells": 4}, "rms_radius_Å": 2.2, "without_that_electron_it_is_a": "doublet"}}, "attachment": {"adiabatic_electron_affinity": {"the_ion_is": "loosely held pieces", "eV": {"ωB97M-V": -0.13, "PBE0-D3(BJ)": -0.24, "r²SCAN-D4": -0.17, "B2GP-PLYP-D3(BJ)": -0.3}, "agreement": "They agree on its sign, and span 0.17 eV (131% of ωB97M-V's).", "no_value": {"CCSD(T)": "Its run crashed, or ran out of time or memory."}, "of_which_eV": {"zero-point": 0.19, "spin–orbit": 0.03}}, "anion's_vertical_detachment_energy": {"the_ion_is": "loosely held pieces", "eV": {"ωB97M-V": 1.86, "PBE0-D3(BJ)": 1.79, "r²SCAN-D4": 1.81, "B2GP-PLYP-D3(BJ)": 1.76}, "agreement": "They agree on its sign, and span 0.10 eV (5% of ωB97M-V's).", "no_value": {"CCSD(T)": "Its run crashed, or ran out of time or memory."}, "of_which_eV": {"spin–orbit": -0.02}}, "the_extra_electron's_orbital_in_the_relaxed_anion_in_ωB97M-V": {"percent_on": {"C 2p": 50, "Au 5d": 19, "Au 6s": 15, "C 2s": 7, "beyond the free atoms' filled and partly filled shells": 7}, "rms_radius_Å": 2.1, "without_that_electron_it_is_a": "singlet"}, "notes": ["At the neutral's structure, AuMe3(PMe3)⁻ isn't bound in these calculations, so no vertical affinity is given.", "AuMe3(PMe3)⁻ has 1 stretched or broken Au–P bond (4.44 Å). Without the long bond, its pieces are C3H9Au (Hirshfeld charge -0.88) and C3H9P (Hirshfeld charge -0.11).", "A spectrum is unlikely to show the adiabatic value, since that form is so unlike the neutral, and a barrier may lie between them.", "In the search's def2-SVP, the lowest form with the neutral's bonds is a doublet 1.0 eV higher, which may not be a minimum.", "In ωB97M-V the anion lies above the neutral and a free electron, so it's at best metastable.", "With its dipole of 5.5 D in ωB97M-V, the neutral may hold an electron very weakly at its own structure, farther out than these bases reach."]}, "breaking": {"a_threshold_is": "The least energy that an electron has to bring, for two parts at rest in their lowest forms. An ion can appear later than that, since no barrier or rate of breaking is calculated, and attachment happens only at the molecule's resonances, which aren't calculated either. A negative threshold means that the step gives out energy. To break a bond into neutrals or an ion pair, an electron usually has to excite the molecule first, which can take several eV more than the energy given. Only the breaks that are listed were calculated, and another, such as one within a ligand or the loss of H2 or HX, may need less.", "breaks": [{"parts": [{"species": "AuMe2(PMe3)", "name": "dimethyl(trimethylphosphine)gold", "spins": {"AuMe2(PMe3)": "doublet", "AuMe2(PMe3)⁺": "singlet", "AuMe2(PMe3)⁻": "singlet"}, "in_ωB97M-V_eV": {"adiabatic ionisation energy": 5.83, "adiabatic electron affinity, to AuMe2(PMe3)⁻ (as loosely held pieces)": 2.03}, "notes": ["AuMe2(PMe3)⁻ has 1 stretched or broken Au–P bond (4.44 Å). Without the long bond, its pieces are C2H6Au (Hirshfeld charge -0.87) and C3H9P (Hirshfeld charge -0.13).", "In the search's def2-SVP, the lowest form with the neutral's bonds is a triplet 3.4 eV higher, which may not be a minimum."]}, {"species": "CH3", "name": "methyl radical", "spins": {"CH3": "doublet", "CH3⁺": "singlet", "CH3⁻": "singlet"}, "in_ωB97M-V_eV": {"adiabatic ionisation energy": 9.74, "adiabatic electron affinity": 0.05}}], "thresholds": [{"bond dissociation energy at 0 K": "AuMe3(PMe3) → AuMe2(PMe3) + CH3", "eV": {"ωB97M-V": 2.48, "PBE0-D3(BJ)": 2.41, "r²SCAN-D4": 2.27, "B2GP-PLYP-D3(BJ)": 2.44, "CCSD(T)": 2.5}, "agreement": "They agree on its sign, and span 0.23 eV (9% of ωB97M-V's).", "of_which_eV": {"zero-point": -0.27, "spin–orbit": 0.04}}, {"dissociative ionisation": "e⁻ + AuMe3(PMe3) → AuMe2(PMe3)⁺ + CH3 + 2 e⁻", "eV": {"ωB97M-V": 8.3, "PBE0-D3(BJ)": 8.18, "r²SCAN-D4": 8.09, "B2GP-PLYP-D3(BJ)": 8.18, "CCSD(T)": 8.32}, "agreement": "They agree on its sign, and span 0.23 eV (3% of ωB97M-V's).", "of_which_eV": {"zero-point": -0.18, "spin–orbit": 0.03}, "dissociation_energy_of_AuMe3(PMe3)⁺_into_these_in_ωB97M-V_eV": 0.78}, {"dissociative ionisation": "e⁻ + AuMe3(PMe3) → AuMe2(PMe3) + CH3⁺ + 2 e⁻", "eV": {"ωB97M-V": 12.21, "PBE0-D3(BJ)": 12.4, "r²SCAN-D4": 12.42, "B2GP-PLYP-D3(BJ)": 12.21, "CCSD(T)": 12.3}, "agreement": "They agree on its sign, and span 0.21 eV (2% of ωB97M-V's).", "of_which_eV": {"zero-point": -0.23, "spin–orbit": 0.04}, "dissociation_energy_of_AuMe3(PMe3)⁺_into_these_in_ωB97M-V_eV": 4.69}, {"dissociative attachment": "e⁻ + AuMe3(PMe3) → AuMe2(PMe3)⁻ (as loosely held pieces) + CH3", "eV": {"ωB97M-V": 0.45, "PBE0-D3(BJ)": 0.58, "r²SCAN-D4": 0.54, "B2GP-PLYP-D3(BJ)": 0.56, "CCSD(T)": 0.4}, "agreement": "They agree on its sign, and span 0.18 eV (40% of ωB97M-V's).", "of_which_eV": {"zero-point": -0.33, "spin–orbit": 0.04}, "dissociation_energy_of_AuMe3(PMe3)⁻_into_these_in_ωB97M-V_eV": 0.33}, {"dissociative attachment": "e⁻ + AuMe3(PMe3) → AuMe2(PMe3) + CH3⁻", "eV": {"ωB97M-V": 2.43, "PBE0-D3(BJ)": 2.49, "r²SCAN-D4": 2.4, "B2GP-PLYP-D3(BJ)": 2.49, "CCSD(T)": 2.44}, "agreement": "They agree on its sign, and span 0.09 eV (4% of ωB97M-V's).", "of_which_eV": {"zero-point": -0.3, "spin–orbit": 0.04}, "dissociation_energy_of_AuMe3(PMe3)⁻_into_these_in_ωB97M-V_eV": 2.3}, {"ion pair": "e⁻ + AuMe3(PMe3) → AuMe2(PMe3)⁺ + CH3⁻ + e⁻", "eV": {"ωB97M-V": 8.25, "PBE0-D3(BJ)": 8.25, "r²SCAN-D4": 8.22, "B2GP-PLYP-D3(BJ)": 8.23, "CCSD(T)": 8.27}, "agreement": "They agree on its sign, and span 0.05 eV (1% of ωB97M-V's).", "of_which_eV": {"zero-point": -0.21, "spin–orbit": 0.03}}]}, {"parts": [{"species": "AuMe3", "name": "trimethylgold", "spins": {"AuMe3": "singlet", "AuMe3⁺": "doublet", "AuMe3⁻": "doublet"}, "in_ωB97M-V_eV": {"adiabatic ionisation energy": 8.17, "adiabatic electron affinity": 1.26}}, {"species": "PMe3", "name": "trimethylphosphine", "spins": {"PMe3": "singlet", "PMe3⁺": "doublet"}, "in_ωB97M-V_eV": {"adiabatic ionisation energy": 7.79}, "notes": ["No form of PMe3⁻ was found that holds its electron and lies less than 1 eV above PMe3, in ωB97X-D3(BJ) and without zero-point energy."]}], "thresholds": [{"bond dissociation energy at 0 K": "AuMe3(PMe3) → AuMe3 + PMe3", "eV": {"ωB97M-V": 1.85, "PBE0-D3(BJ)": 1.91, "r²SCAN-D4": 1.88, "B2GP-PLYP-D3(BJ)": 1.95, "CCSD(T)": 1.85}, "agreement": "They agree on its sign, and span 0.10 eV (5% of ωB97M-V's).", "of_which_eV": {"zero-point": -0.11, "spin–orbit": 0.02}}, {"dissociative ionisation": "e⁻ + AuMe3(PMe3) → AuMe3⁺ + PMe3 + 2 e⁻", "eV": {"ωB97M-V": 10.02, "PBE0-D3(BJ)": 9.91, "r²SCAN-D4": 9.76, "B2GP-PLYP-D3(BJ)": 10.02, "CCSD(T)": 9.99}, "agreement": "They agree on its sign, and span 0.26 eV (3% of ωB97M-V's).", "of_which_eV": {"zero-point": -0.15, "spin–orbit": 0.06}, "dissociation_energy_of_AuMe3(PMe3)⁺_into_these_in_ωB97M-V_eV": 2.5}, {"dissociative ionisation": "e⁻ + AuMe3(PMe3) → AuMe3 + PMe3⁺ + 2 e⁻", "eV": {"ωB97M-V": 9.64, "PBE0-D3(BJ)": 9.48, "r²SCAN-D4": 9.39, "B2GP-PLYP-D3(BJ)": 9.63, "CCSD(T)": 9.7}, "agreement": "They agree on its sign, and span 0.31 eV (3% of ωB97M-V's).", "of_which_eV": {"zero-point": -0.12, "spin–orbit": 0.02}, "dissociation_energy_of_AuMe3(PMe3)⁺_into_these_in_ωB97M-V_eV": 2.12}, {"dissociative attachment": "e⁻ + AuMe3(PMe3) → AuMe3⁻ + PMe3", "eV": {"ωB97M-V": 0.59, "PBE0-D3(BJ)": 0.71, "r²SCAN-D4": 0.65, "B2GP-PLYP-D3(BJ)": 0.76, "CCSD(T)": 0.61}, "agreement": "They agree on its sign, and span 0.17 eV (29% of ωB97M-V's).", "of_which_eV": {"zero-point": -0.23, "spin–orbit": 0.05}, "dissociation_energy_of_AuMe3(PMe3)⁻_into_these_in_ωB97M-V_eV": 0.46}, {"ion pair": "e⁻ + AuMe3(PMe3) → AuMe3⁻ + PMe3⁺ + e⁻", "eV": {"ωB97M-V": 8.38, "PBE0-D3(BJ)": 8.29, "r²SCAN-D4": 8.16, "B2GP-PLYP-D3(BJ)": 8.44, "CCSD(T)": 8.46}, "agreement": "They agree on its sign, and span 0.30 eV (4% of ωB97M-V's).", "of_which_eV": {"zero-point": -0.24, "spin–orbit": 0.05}}]}], "notes": ["In ωB97M-V the lowest dissociative ionisation here is e⁻ + AuMe3(PMe3) → AuMe2(PMe3)⁺ + CH3 + 2 e⁻, at 8.30 eV. It's the lowest in the other methods too.", "In ωB97M-V the lowest dissociative attachment here is e⁻ + AuMe3(PMe3) → AuMe2(PMe3)⁻ (as loosely held pieces) + CH3, at 0.45 eV. It's the lowest in the other methods too.", "Of the thresholds given, the lowest whose ion keeps its own bonds is e⁻ + AuMe3(PMe3) → AuMe3⁻ + PMe3, at 0.59 eV."]}, "structures": [{"species": "AuMe3(PMe3)", "spin": "singlet", "in_ωB97X-D3(BJ)": {"parts": [{"part": "Au", "count": 1, "Hirshfeld_charge_e": 0.38}, {"part": "Me", "count": 2, "distances_Å": {"Au–C": 2.112}, "Hirshfeld_charge_e": -0.25}, {"part": "Me", "count": 1, "distances_Å": {"Au–C": 2.066}, "Hirshfeld_charge_e": -0.18}, {"part": "PMe3", "count": 1, "distances_Å": {"Au–P": 2.322}, "Hirshfeld_charge_e": 0.3}], "angles_degrees": {"C–Au–C": [88, 177], "C–Au–P": [90, 93, 179]}, "zero_point_energy_eV": 6.148, "atoms_Å": "Au 0.000 0.000 0.000; C -1.388 1.103 1.148; H -1.879 0.559 1.974; H -2.187 1.484 0.489; H -0.885 1.980 1.588; C 0.381 1.718 -1.083; H -0.228 2.569 -0.745; H 0.175 1.527 -2.148; H 1.447 1.976 -0.987; C 1.405 -1.000 -1.211; H 2.238 -1.406 -0.609; H 0.948 -1.850 -1.746; H 1.842 -0.329 -1.966; C 0.403 -3.436 0.808; P -0.460 -1.903 1.250; C -2.210 -2.376 1.209; C -0.086 -1.698 3.013; H 1.488 -3.276 0.876; H 0.109 -4.261 1.474; H 0.165 -3.700 -0.232; H -2.489 -2.625 0.175; H -2.822 -1.525 1.536; H -2.405 -3.244 1.858; H -0.368 -2.593 3.588; H -0.629 -0.824 3.398; H 0.992 -1.513 3.130"}}, {"species": "AuMe3(PMe3)⁺", "spin": "doublet", "⟨S²⟩_in_ωB97M-V": 0.77, "starts_relaxed": {"by the learned potential": 25, "by DFT": 3}, "in_ωB97X-D3(BJ)": {"parts": [{"part": "Au", "count": 1, "Hirshfeld_charge_e": 0.47, "Hirshfeld_spin": 0.15}, {"part": "Me", "count": 2, "distances_Å": {"Au–C": 2.149}, "Hirshfeld_charge_e": 0.09, "Hirshfeld_spin": 0.42}, {"part": "Me", "count": 1, "distances_Å": {"Au–C": 2.062}, "Hirshfeld_charge_e": -0.09, "Hirshfeld_spin": -0.01}, {"part": "PMe3", "count": 1, "distances_Å": {"Au–P": 2.39}, "Hirshfeld_charge_e": 0.45, "Hirshfeld_spin": 0.02}], "angles_degrees": {"C–Au–C": [87, 154], "C–Au–P": [94, 178]}, "zero_point_energy_eV": 6.107, "atoms_Å": "Au 0.000 0.000 0.000; C -1.339 1.242 1.132; H -2.179 0.598 1.417; H -1.637 2.092 0.513; H -0.682 1.519 1.969; C 0.394 1.673 -1.140; H 0.512 2.548 -0.483; H -0.428 1.858 -1.847; H 1.329 1.524 -1.700; C 0.578 -1.156 -1.720; H 1.628 -1.363 -1.465; H -0.067 -2.043 -1.719; H 0.460 -0.536 -2.613; C -0.429 -1.557 3.132; P -0.380 -1.927 1.362; C 0.892 -3.199 1.178; C -1.950 -2.743 0.988; H -1.236 -0.843 3.348; H -0.604 -2.477 3.709; H 0.527 -1.114 3.444; H 1.872 -2.786 1.455; H 0.936 -3.543 0.135; H 0.668 -4.059 1.827; H -2.090 -3.623 1.633; H -1.964 -3.063 -0.064; H -2.783 -2.044 1.149"}}, {"species": "AuMe3(PMe3)⁻", "spin": "doublet", "⟨S²⟩_in_ωB97M-V": 0.76, "starts_relaxed": {"by the learned potential": 21, "by DFT": 3}, "in_ωB97X-D3(BJ)": {"parts": [{"part": "Au", "count": 1, "Hirshfeld_charge_e": 0.19, "Hirshfeld_spin": 0.45}, {"part": "Me", "count": 2, "distances_Å": {"Au–C": 2.117}, "Hirshfeld_charge_e": -0.4, "Hirshfeld_spin": 0.06}, {"part": "Me", "count": 1, "distances_Å": {"Au–C": 2.241}, "Hirshfeld_charge_e": -0.27, "Hirshfeld_spin": 0.42}, {"part": "PMe3", "count": 1, "distances_Å": {"Au–P": 4.443}, "Hirshfeld_charge_e": -0.11, "Hirshfeld_spin": 0.02}], "angles_degrees": {"C–Au–C": [92, 94, 174], "C–Au–P": [85, 91, 96]}, "zero_point_energy_eV": 5.961, "atoms_Å": "Au 0.000 0.000 0.000; C 1.671 -1.261 -0.315; H 2.506 -0.690 -0.768; H 2.057 -1.689 0.631; H 1.463 -2.111 -0.996; C -1.722 1.226 0.091; H -1.438 2.296 0.032; H -2.448 1.041 -0.726; H -2.272 1.100 1.045; C 0.814 0.740 1.953; H 1.725 1.305 1.700; H 1.063 -0.138 2.570; H 0.067 1.383 2.444; C -0.797 -3.522 1.546; P -2.496 -3.045 2.060; C -2.113 -1.500 2.980; C -3.104 -2.323 0.482; H -0.272 -2.688 1.051; H -0.848 -4.376 0.852; H -0.220 -3.837 2.429; H -1.594 -1.751 3.919; H -3.051 -0.984 3.237; H -1.481 -0.822 2.387; H -3.253 -3.128 -0.255; H -2.395 -1.583 0.077; H -4.075 -1.832 0.652"}}], "run_times": ["ωB97X-D3(BJ) relaxations of a neutral species, with its vibrations, and its single points in four functionals and with spin–orbit coupling, and its ions at that structure, its Hartree–Fock orbitals and its dipole in small fields, in PySCF (26 atoms): 903 s on 16 vCPUs (AMD EPYC).", "CCSD(T) in a quadruple-zeta basis, in PySCF, 10 runs (22 to 26 atoms): 983 to 20,397 s each on 60 vCPUs (AMD EPYC, Intel Xeon).", "CCSD(T) in a quadruple-zeta basis, in PySCF, with no result as it ran out of memory, 3 runs: 978 to 4,990 s each on 60 vCPUs (AMD EPYC, Intel Xeon).", "search over the ions' shapes, conformers and spins, with the learned potential OrbMol-v2, 5 runs (4 to 26 atoms): 24 to 191 s each on 4 vCPUs (AMD EPYC).", "ωB97X-D3(BJ) relaxations of a cation, with its vibrations, and its single points in four functionals and with spin–orbit coupling, in PySCF (26 atoms): 1,417 s on 16 vCPUs (AMD EPYC).", "CCSD(T) in a quadruple-zeta basis, in PySCF, with no result as it stopped with an error: 5,227 s on 60 vCPUs (Intel Xeon).", "ωB97X-D3(BJ) relaxations of an anion, with its vibrations, and its single points in four functionals and with spin–orbit coupling, in PySCF (26 atoms): 2,706 s on 16 vCPUs (AMD EPYC).", "CCSD(T) in a quadruple-zeta basis, in PySCF, with no result as it passed its time limit: 21,604 s on 60 vCPUs (Intel Xeon).", "ωB97X-D3(BJ) relaxations of a neutral species, with its vibrations, and its single points in four functionals and with spin–orbit coupling, and its ions at that structure, its Hartree–Fock orbitals and its dipole in small fields, in PySCF, 2 runs (13 to 22 atoms): 431 to 1,543 s each on 8 vCPUs (AMD EPYC, Intel Xeon).", "ωB97X-D3(BJ) relaxations of a cation, with its vibrations, and its single points in four functionals and with spin–orbit coupling, in PySCF, 2 runs (13 to 22 atoms): 472 to 1,167 s each on 8 vCPUs (AMD EPYC).", "ωB97X-D3(BJ) relaxations of an anion, with its vibrations, and its single points in four functionals and with spin–orbit coupling, in PySCF, 2 runs (13 to 22 atoms): 806 to 1,600 s each on 8 vCPUs (AMD EPYC).", "ωB97X-D3(BJ) relaxations of a neutral species, with its vibrations, and its single points in four functionals and with spin–orbit coupling, and its ions at that structure, its Hartree–Fock orbitals and its dipole in small fields, in PySCF, 2 runs (4 to 13 atoms): 35 to 248 s each on 4 vCPUs (AMD EPYC).", "CCSD(T) in a quadruple-zeta basis, in PySCF, 3 runs (4 atoms): 9 to 14 s each on 4 vCPUs (AMD EPYC).", "ωB97X-D3(BJ) relaxations of a cation, with its vibrations, and its single points in four functionals and with spin–orbit coupling, in PySCF, 2 runs (4 to 13 atoms): 17 to 298 s each on 4 vCPUs (AMD EPYC).", "ωB97X-D3(BJ) relaxations of an anion, with its vibrations, and its single points in four functionals and with spin–orbit coupling, in PySCF (4 atoms): 29 s on 4 vCPUs (AMD EPYC).", "CCSD(T) in a quadruple-zeta basis, in PySCF, 6 runs (13 atoms): 251 to 1,819 s each on 16 vCPUs (AMD EPYC).", "CCSD(T) in a quadruple-zeta basis, in PySCF, 2 runs (13 atoms): 243 to 280 s each on 8 vCPUs (AMD EPYC).", "ωB97X-D3(BJ) relaxations of an anion, in PySCF (13 atoms): 48 s on 4 vCPUs (AMD EPYC)."]}